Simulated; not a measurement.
{"film": "amorphous Ga–Zn oxide (Ga:Zn = 5:1)", "defect": "an oxygen vacancy", "method": "Plane-wave PAW DFT in VASP 6.6.1, with the potentials In_d, Ga_d_GW, Zn, O and H, at 450 eV, in a periodic amorphous cell of about 72 metal atoms, made self-consistent at the one k-point (¼, ¼, ¼). Each run begins with a rough one in PBEsol, which in a charged cell gives a BRMIX warning, as it starts from neutral atoms. Every run is a single point at a structure that r²SCAN relaxed in our DFT code, in a cell that a learned potential had quenched. A defect's structure is a minimum from a search about one site. It needn't be the lowest there, nor its charge the stable one. The cell has one defect for about 100 O, and a uniform background cancels any charge. Its O are matched to the perfect film's by the least movement, which also names any vacant site, and a distance from the defect is from the nearest of that site and its H. r²SCAN and LAK are meta-GGAs, and HSE06 is a screened hybrid. A shift is a core electron's binding energy, as XPS sees it, less its element's mean in the perfect cell. An initial-state shift has no hole, and is that of the depth of r²SCAN's 1s level, for the metals too. A shift with the hole comes from the cost in total energy of taking an electron from one atom's O 1s, In 3d, Ga 2p or Zn 2p shell and out of the cell, while the valence electrons relax, without spin, and the atoms and the other core electrons are held. That cost less the 1s level's depth is set against its mean over eight O, or two atoms of that metal, drawn at random from the perfect cell, and the difference is added to the initial-state shift. A defect's cell is aligned with the perfect one on the levels of the half of the atoms that lie furthest from the defect. The atoms described are any hydroxyl's O, the nearest metal to any H on metal and, where electrons are trapped, the nearby metal or pair of metals whose spheres gain most s electrons in r²SCAN. Beside an H, those must also match the metals that hold the electrons in our DFT code. If that leaves no O or no metal, the most changed one is added, which is that within 4 Å whose 1s level the defect moves most, up or down. In, Ga and Zn count as bonded to O within 2.65, 2.35 and 2.5 Å, and to H within 2.45, 2.2 and 2.25, and H to O within 1.3.", "film's_making": "The film is modelled by 8 cubic, periodic and stoichiometric cells of 174 atoms, with no surface and no hydrogen of their own. A learned potential cooled each from a melt, at 10 K/ps from 1,900 to 700 K, at no pressure. r²SCAN relaxed the cells to zero pressure, though a cube keeps a shear stress of about 1 GPa, and aged them: it put a vacancy (neutral, and +2) or a proton at each O, or a hydride beside each metal atom, relaxed, undid that and relaxed again, and kept any form that was over 0.04 eV lower with no O–O or metal–metal bond. A wider search can still find lower ones. A sputtered or ALD film isn't made so, and its structure may differ.", "known_errors": "An initial-state shift can have the wrong sign beside a defect: in our first 450 or so defects, r²SCAN's hole added 0.4 to 1.0 eV at a hydroxyl, and took 0.3 to 1.0 eV from a metal with trapped electrons, 0.2 ± 0.1 from a hydride's metal and 0.1 ± 0.2 from an O beside a vacancy. Beside a charged defect that was alone, with no free carriers, the shifts would be roughly 0.2 eV higher for each positive charge and lower for each negative one, which can be 100% of them, and that isn't added. The few drawn atoms leave the zero of the shifts with a hole unsure by about 0.04 eV, or 8% of a shift of 0.5 eV. In five defects' cells, a cutoff of 600 eV or four k-points moved r²SCAN's shifts by at most 0.01 eV, or 2% of their mean size. Between gases, such shifts were within about 5% of those of PySCF with all electrons, though each metal had only two or three gases. No larger cell was tried, and no second code has repeated a film.", "lab_check": "Against hydroxyls' measured O 1s shifts in eight crystalline hydroxides and oxyhydroxides, r²SCAN's were 14% (0.16 eV) off on average, mostly too small, which passes our bar of 25%. LAK's and HSE06's were 12% off. In amorphous InGaZnO₄, ZnGa₂O₄ and ZnAl₂O₄, seven separations of O 1s from a metal's line, less the same in that metal's own oxide, were 92% (0.23 eV) off in r²SCAN, which misses that bar, though the sources themselves scatter by 0.1 to 0.3 eV. The shifts of metal–metal bonds in GaSe and InSe had the right sign and were 33% too small, but are too few for a test. No shift at a vacancy or a hydride was checked.", "series": "XPS shifts: oxygen vacancies in amorphous Ga–Zn oxide (Ga:Zn = 5:1)", "cell": {"name": "cell 3, site 147", "atoms_with_no_defect": "Ga60 Zn12 O102", "side_Å": 12.83, "film's_density_g/cm³": 5.2}, "charge": "+2", "metals_about_the_vacant_site_in_the_perfect_film": "Ga2Zn2", "atoms_within_4_Å_of_the_defect_or_described_below,_by_their_numbers_in_this_cell,_xyz_in_Å": "the vacant site: 0.00 0.00 0.00; O 134: 0.71 0.83 -1.82; Ga 17: 1.42 1.69 -0.21; Ga 19: 1.00 -1.03 -1.95; Zn 64: 1.21 -1.80 1.26; O 172: 0.03 -0.54 2.48; O 144: -1.40 -2.23 0.20; O 124: 1.43 -2.20 -0.56; Zn 61: -2.67 -0.70 0.30; O 108: 2.85 0.58 -0.25; O 142: -2.81 1.07 -0.74; O 86: 1.57 2.04 1.82; O 79: -0.47 -1.69 -2.71; Ga 54: 1.40 0.63 3.06; Ga 7: -1.57 0.37 3.12; O 111: 2.66 -0.56 2.26; O 72: 1.15 3.31 -0.83; Ga 4: -1.69 -2.71 -1.69; O 169: -2.98 -0.02 2.11; O 133: -3.05 -1.36 -1.98; Ga 15: -2.98 0.42 -2.47; O 99: 2.68 -1.01 -2.72; O 146: -1.01 2.12 3.20", "about_this_form": ["A wider search in r²SCAN has since found a lower form at this site and charge."], "atoms": [{"line": "O 1s of atom 86", "is": "the most changed O within 4 Å", "neighbours_(and_how_many_O_each_metal_has)": "Ga at 1.89 Å (4 O), Ga at 1.93 Å (4 O), Ga at 2.07 Å (4 O)", "from_the_defect_Å": 3.15, "in_the_perfect_film": "Ga at 1.83 Å (4 O), Ga at 1.84 Å (4 O)", "moved_from_there_Å": 0.21, "initial-state_shift_in_r²SCAN_eV": 1.06, "of_which_the_change_from_the_perfect_film_eV": 1.07, "shift_with_the_hole_eV": {"r²SCAN": 0.86, "LAK": 0.91, "HSE06": 0.9}}, {"line": "Ga 2p of atom 17", "is": "the most changed metal within 4 Å", "neighbours": "O at 1.75, 1.81, 1.96 and 2.07 Å; nearest metal Ga at 3.02 Å", "from_the_defect_Å": 2.22, "in_the_perfect_film": "O at 1.77, 1.82, 1.88 and 1.93 Å; nearest metal Ga at 2.81 Å", "moved_from_there_Å": 0.54, "initial-state_shift_in_r²SCAN_eV": 0.83, "of_which_the_change_from_the_perfect_film_eV": 1.25, "shift_with_the_hole_eV": {"r²SCAN": 0.8, "LAK": 0.8, "HSE06": 0.88}}], "other_atoms_within_4_Å": {"columns": "the atom (and its neighbours), its distance from the defect in Å, its initial-state shift in r²SCAN, and the change in that from the perfect film, in eV", "rows": ["O 134 (Ga3) 2.12 0.55 1.00", "Ga 19 (4 O, was 5 O) 2.42 -0.05 0.36", "Zn 64 (4 O, was 6 O) 2.51 1.18 1.10", "O 172 (Ga3Zn) 2.54 0.85 0.40", "O 144 (Ga2Zn, was Ga2Zn2) 2.64 -0.05 0.07", "O 124 (Ga2Zn) 2.68 0.39 0.86", "Zn 61 (5 O) 2.77 -0.02 0.00", "O 108 (Ga3) 2.92 0.67 0.79", "O 142 (Ga2Zn) 3.10 0.22 0.32", "O 79 (Ga2Zn) 3.22 -0.41 0.24", "Ga 54 (4 O) 3.43 0.69 0.58", "Ga 7 (4 O) 3.51 0.27 0.19", "O 111 (Ga3Zn) 3.53 0.83 0.55", "O 72 (Ga2) 3.60 -0.19 0.42", "Ga 4 (5 O) 3.61 -0.31 -0.14", "O 169 (Ga2Zn) 3.65 0.15 0.25", "O 133 (Ga3Zn) 3.88 0.09 -0.18", "Ga 15 (4 O) 3.89 0.36 -0.04", "O 99 (Ga2Zn) 3.95 0.07 0.47", "O 146 (Ga2Zn) 3.97 0.42 0.15"]}, "initial-state_shifts_in_r²SCAN_of_the_cell's_101_O": {"mean_change_from_the_perfect_film_of_the_14_within_4_Å_eV": 0.46, "greatest_eV": {"here": 1.06, "at_the_same_sites_in_the_perfect_film": 0.97}, "number_over_+0.8_eV": {"here": 7, "at_the_same_sites_in_the_perfect_film": 2}}, "rough_addition_to_the_shifts_beside_the_defect_if_it_were_alone,_with_no_background_or_free_carriers,_as_a_point_charge_in_the_film's_calculated_static_permittivity_eV": 0.47, "mean_seconds_for_one_hole_on_16_vCPUs,_with_the_last_two_starting_from_r²SCAN's_orbitals": {"the start in PBEsol": 244, "r²SCAN": 264, "LAK": 294, "HSE06": 2336}, "run_times": ["r²SCAN ground state, with core levels and field gradients, in VASP, 2 runs (173 to 174 atoms): 633 to 900 s each on 16 vCPUs (AMD EPYC, Intel Xeon).", "single points with a core hole in r²SCAN, then LAK, then HSE06, in VASP, 2 runs (173 atoms): 2,829 to 3,450 s each on 16 vCPUs (AMD EPYC, Intel Xeon).", "LAK ground state, with core levels and field gradients, in VASP (173 atoms): 661 s on 16 vCPUs (AMD EPYC).", "HSE06 ground state, with core levels and field gradients, in VASP (173 atoms): 2,472 s on 16 vCPUs (Intel Xeon)."]}